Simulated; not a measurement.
{"formula": "Ba3V2O8", "space_group": "R-3m", "property": "the optical frequencies, with the atoms that move in each", "method": {"name": "lattice dynamics at Γ, starting from the crystal as relaxed in r²SCAN+rVV10", "program": "our DFT code", "run_in": "r²SCAN+rVV10", "as_run": ["Our DFT code calculated the vibrations at Γ from displacements in r²SCAN+rVV10, for the relaxed crystal."], "in_general": "The harmonic frequencies at the zone centre of the primitive cell are calculated in the ground state's own method and magnetic order, for a metal or an insulator. They leave out the longitudinal shift, anharmonicity and the rest of the zone, so they can't show that a crystal is stable. Against 15 or more crystals' measurements, r²SCAN's and HSE06's highest frequency was typically 2 or 3% off, more if soft. Our DFT code gives the force constants, or VASP the forces on displaced atoms, from which our own scripts take them. The scripts impose the crystal's symmetry and the acoustic sum rule, and find the modes."}, "notes": ["Our DFT code calculated the vibrations at Γ from displacements in r²SCAN+rVV10, for the relaxed crystal."], "values": {"lowest_optical_vibration_at_Γ_in_cm⁻¹": 44, "highest_vibration_at_Γ_without_the_longitudinal_shift_in_cm⁻¹": 875}, "structure": {"cell": {"a": 5.75, "c": 21.286}, "sites": [["Ba", "3a", 0, 0, 0], ["Ba", "6c", 0, 0, 0.205], ["V", "6c", 0, 0, 0.4072], ["O", "6c", 0, 0, 0.3274], ["O", "18h", 0.1618, 0.8382, 0.5655]], "relaxed_in": "r²SCAN+rVV10", "starting_structure": "a measured one from the Crystallography Open Database"}, "notes_on_the_results": {"notes": ["Optical vibrations at Γ in cm⁻¹, each with the element that has the largest share of its kinetic energy: 44 (×2, 65% Ba), 106 (100% O), 107 (×2, 94% Ba), 110 (×2, 53% Ba), 110 (91% Ba), 126 (100% O), 134 (×2, 57% O), 141 (99% Ba), 171 (×2, 76% O), 171 (36% Ba), 173 (×2, 97% O), 187 (50% V), 331 (×2, 100% O), 347 (×2, 88% O), 360 (×2, 84% O), 379 (79% O), 381 (×2, 79% O), 423 (91% O), 801 (×2, 64% O), 805 (×2, 64% O), 829 (73% O), 850 (65% O), 867 (99% O), 875 (95% O). In a polar crystal these are the transverse frequencies.", "Each element's frequency in cm⁻¹, if one of its atoms moved in every primitive cell, all in step, with the other atoms held, as a root mean square over sites and directions: Ba 104, V 522 and O 476. The root mean square of all the frequencies at Γ, with the three acoustic ones as zero, is 429 cm⁻¹."]}, "run_times": {"this_calculation": ["Our DFT code, r²SCAN+rVV10 finite-difference Γ-point phonons with their ground state (13 atoms, 4×4×4 k-mesh): 26 s on 16 vCPUs (AMD EPYC)."]}}